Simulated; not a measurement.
{"formula": "CsUIrO6", "space_group": "Imma", "property": "magnetic ordering temperature, exchange couplings and magnons", "method": {"name": "r²SCAN linear response, with a classical Monte Carlo", "program": "The DFT code and UppASD 6.0.2", "known_error": "On insulators it came within a fifth of the measured ordering temperature for 10 of 16 in our first test, but within a quarter for only 3 of 11 in a second, where it gave 0.5 to 5 times the measured one."}, "notes": ["These values belong to the calculated collinear order, which may well not be the real one, and another order would have others.", "The spins are turned slightly, with all the electrons free to relax, and the energy is mapped on E = −Σ J e·e over pairs of unit vectors, so a positive J favours parallel spins.", "The response is on a k-mesh of 125 points, with 192 empty bands and a smearing of 0.05 eV.", "The Curie–Weiss temperature is much rougher than an ordering temperature, and can have the wrong sign where couplings compete.", "A coupling's neighbours are the number of such pairs that an atom of its first site has, on average.", "With the same couplings, quantum spins S would have mean-field and Curie–Weiss temperatures (S + 1)/S times as large as these classical ones.", "The values leave out spin–orbit coupling.", "The remaining notes are on the crystal's structure and ground state.", "The magnetic orders were compared without spin–orbit coupling, which is strong on Ir, and can change which is lowest.", "r²SCAN can choose the wrong magnetic order, or give one to a crystal that really has none."], "caution": "Some of these results are doubtful; see the notes after them.", "values": {"neel_temperature_K": 154, "mean_field_temperature_K": 384, "curie_weiss_temperature_K": -133, "model_keeps_the_order": true, "magnon_bandwidth_meV": 270, "fastest_magnon_speed_km_per_s": 140, "slowest_magnon_speed_km_per_s": 29, "mean_spins_with_what_they_induce_μB": {"Ir": 0.87}, "chief_couplings": [{"pair": "Ir–Ir", "distance_Å": 3.6, "neighbours": 2, "spins": "opposed", "J_meV": -36.8}, {"pair": "Ir–Ir", "distance_Å": 6.63, "neighbours": 4, "spins": "opposed", "J_meV": 1.8}, {"pair": "Ir–Ir", "distance_Å": 7.19, "neighbours": 2, "spins": "parallel", "J_meV": 7.9}, {"pair": "Ir–Ir", "distance_Å": 7.54, "neighbours": 4, "spins": "parallel", "J_meV": 2.5}, {"pair": "Ir–Ir", "distance_Å": 7.54, "neighbours": 4, "spins": "parallel", "J_meV": 1.6}, {"pair": "Ir–Ir", "distance_Å": 10.79, "neighbours": 2, "spins": "opposed", "J_meV": -4.3}]}, "structure": {"cell": {"a": 7.192, "b": 7.871, "c": 10.664}, "sites": [["Cs", "4e", 0, 0.25, 0.6162], ["U", "4a", 0, 0, 0], ["Ir", "4c", 0.25, 0.25, 0.25], ["O", "4e", 0, 0.25, 0.2922], ["O", "4e", 0, 0.25, 0.9244], ["O", "16j", 0.2047, 0.0727, 0.1232]], "relaxed_in": "r²SCAN", "starting_structure": "a calculated one from the Alexandria database"}, "ground_state": {"method": "r²SCAN", "program": "dft", "energy_above_hull_meV_per_atom": 18, "magnetic_order": "antiferromagnetic"}, "notes_on_the_results": {"notes": ["In this calculation it has a gap of only 0.09 eV. That is judged on a k-mesh, between whose points so narrow a gap may close.", "All of one atom's couplings add up to: Ir +99.4 meV. In such a sum each counts as positive where it favours this order. The model fades them out between 7 and 14 Å, and each sum is of the faded ones, though the chief couplings are given whole. In the model, parallel spins lie 67 meV per spin above this order, with the structure held.", "In the model this order is stable against every small turn, so no spiral, canting or other order lies lower.", "The magnons are from linear spin-wave theory without anisotropy. The highest magnons lie above this calculation's gap of about 0.09 eV, though the theory assumes that they lie far below the electrons' own excitations. So their bandwidth may be far too high.", "The remaining notes are on the crystal's structure and ground state.", "Without a U, the gap in r²SCAN of a compound with moments on an open d shell can be several times too narrow."]}, "run_times": {"this_property": ["r²SCAN single point (18 atoms, 48 k-points, spin-polarised, light settings): 40 s on 4 vCPUs (Intel Xeon).", "r²SCAN single point with exchange couplings (18 atoms, 5×5×5 k-mesh, spin-polarised): 9.4 min on 16 vCPUs (Intel Xeon).", "UppASD, classical Heisenberg Monte Carlo temperature scan with the model's ground state and spin waves (2 spins and 82 couplings per cell, supercells of some thousands of spins): 20 s on 16 vCPUs (AMD EPYC).", "Together these used 2.6 vCPU-hours."]}}